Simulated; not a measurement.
{"formula": "NiP4O11", "space_group": "P2_1/c", "property": "vacancy", "of": {"defect": "O vacancy", "site": ["O", "4e", 0.2465, 0.071, 0.1281], "charge": 0}, "method": {"name": "r²SCAN+U (U = 2.4 eV on Ni) supercell, relaxed in a fixed cell", "program": "dft", "known_error": ""}, "notes": ["It is in a ferromagnetic supercell of 128 atoms that repeats every 12.4 Å.", "With a U, the energy of elemental O has a shift that is fitted to measured formation enthalpies.", "In the compound the chemical potential of O is at most its element's, and wherever it is lower, the vacancy costs less by as much.", "Only the neutral defect was calculated, though in a crystal with a gap a charged one may cost less.", "An element's sites are numbered in the order in which the structure lists them.", "The remaining notes are on the crystal's structure and ground state.", "In our tests on oxides of divalent Mn or Ni, the gap in r²SCAN with a U was mostly too narrow, by up to 1.8 eV.", "r²SCAN+U can choose the wrong magnetic order, or give one to a crystal that really has none."], "caution": "Some of these results are doubtful; see the notes after them.", "structure": {"cell": {"a": 9.407, "b": 8.044, "c": 13.187, "beta": 123.54}, "sites": [["Ni", "4e", 0.2473, 0.0147, 0.2806], ["P", "4e", 0.1367, 0.1131, 0.8251], ["P", "4e", 0.3153, 0.6123, 0.2552], ["P", "4e", 0.3307, 0.6256, 0.0428], ["P", "4e", 0.3307, 0.5003, 0.5729], ["O", "4e", 0.0113, 0.5799, 0.6675], ["O", "4e", 0.1504, 0.242, 0.264], ["O", "4e", 0.1702, 0.5533, 0.2693], ["O", "4e", 0.2274, 0.5412, 0.9244], ["O", "4e", 0.2465, 0.071, 0.1281], ["O", "4e", 0.2515, 0.568, 0.1209], ["O", "4e", 0.2751, 0.6793, 0.5205], ["O", "4e", 0.3075, 0.1045, 0.9643], ["O", "4e", 0.3655, 0.7135, 0.7897], ["O", "4e", 0.4675, 0.0134, 0.8374], ["O", "4e", 0.4822, 0.118, 0.3797]], "relaxed_in": "r²SCAN+U (U = 2.4 eV on Ni)", "starting_structure": "a measured one from the Crystallography Open Database"}, "values": {"formation_energy_with_its_atom_put_in_its_element_eV": 3.78, "element_as": "O₂'s fitted energy", "change_of_net_moment_muB": 0.0}, "ground_state": {"method": "r²SCAN+U", "program": "dft", "energy_above_hull_meV_per_atom": 0, "magnetic_order": "ferromagnetic", "kind_of_order_is_decided_in_this_method": false}, "notes_on_the_results": {"notes": ["Of the sites that DFT relaxed, the cheapest is O5.", "Relaxing moves the nearest atom, P, by 0.20 Å inwards.", "The crystal's gap in r²SCAN+U is 5.06 eV, and the vacancy leaves 1.0 empty states in it, about 4.2 eV above the valence band, and 1.0 empty states in it, about 4.7 eV above the valence band. Its filled levels lie in the valence band or near it, so any electrons that it frees lie that low, which doesn't rule out a deep donor.", "Taken as a simple anion's, the vacancy frees two electrons. A U can hold them on single atoms, so relaxations were started with them on chosen atoms, and with none chosen. In the lowest, no single atom with a U takes up much of them. Every start ended in that state. Other placements may be lower.", "A learned potential (PET-OMat) gave DFT its first guesses, and found no other low minimum by pushing the atoms around this vacancy. Also relaxed: O2, 0.17 eV higher (its largest move is P's 0.39 Å, its shortest new contact is Ni–P at 2.82 Å and its highest filled level lies about 0.4 eV above the valence band); O11, 0.27 eV higher (its largest move is P's 0.38 Å, its shortest new contact is Ni–P at 2.97 Å and its highest filled level lies about 0.5 eV above the valence band); O9, 0.28 eV higher (its largest move is O's 0.20 Å); O1, 0.31 eV higher; O4 from its first guess, 0.39 eV higher; O7, 0.54 eV higher; O3, 0.59 eV higher; O8, 0.63 eV higher; O10, 0.72 eV higher; O6, 0.82 eV higher; O4 from a pushed guess, 0.82 eV higher.", "The remaining notes are on the crystal's structure and ground state.", "The magnetic order is undecided, since the lowest states are too close to rank with confidence."]}, "run_times": {"this_property": ["The learned potential PET-OMat, relaxations of a supercell with a vacancy (127 atoms, 11 defect positions): 5.2 min on 16 vCPUs (Intel Xeon).", "r²SCAN+U relaxation in a fixed cell, 28 runs (4 k-points, spin-polarised): from 65 s (127 atoms, 6 steps) to 6.0 min (127 atoms, 8 steps) on 16 vCPUs, summing to 84 min.", "r²SCAN+U single point, 3 runs (spin-polarised): from 27 s (64 atoms, 8 k-points) to 3.3 min (127 atoms, 12 k-points) on 16 vCPUs (Intel Xeon), summing to 4.8 min.", "Together these used 25 vCPU-hours.", "Its runs, timed or not, include those on the perfect crystal, but not any shared ones behind its element's energy."]}}